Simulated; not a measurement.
{"formula": "Fe5B6", "space_group": "Cmmm", "property": "surface energy and work function", "of": {"face": "(0 0 1)", "terminations": ["Fe3B2, with Fe2B4 at 1.45 Å beneath it as cut", "Fe2B4, with Fe3B2 at 1.45 Å beneath it as cut"]}, "method": {"name": "r²SCAN on a slab", "program": "dft", "known_error": "In our r²SCAN tests on four faces of Fe and Ni, work functions were 0.25 to 1.0 eV too low, and Fe's mean surface energy matched measurement; other magnets' are untested."}, "notes": ["The slab was started in the crystal's magnetic order, and no other was tried at the face.", "The surface stress is rough: in our test on one face of a metal, it went from 0.8 to 1.9 N/m with the mesh and the thickness.", "The moments are sizes, for each element's outermost atoms, however deep those lie. Each is within a sphere whose radius is about 0.4 of its atom's shortest bond, so a change in that bond at the face changes the value by that alone.", "The cut breaks 60.4 Fe–B (2.11 to 2.33 Å) and 30.2 Fe–Fe (2.62 to 2.90 Å) bonds per nm², for the two new faces together.", "The slab's two sides differ, so its energy and stress are their means, and any pair of numbers is in the order of the terminations.", "The slab is bare and stoichiometric. A learned potential (PET-OMat) chose its cut and starting positions, from which r²SCAN relaxed it, with its middle held. A reconstruction may have been missed, and no other thickness was tried.", "The remaining notes are on the crystal's structure and ground state.", "r²SCAN puts the magnetic metals Cr, Fe and Co too low in energy beside many of their compounds, so one that has been made can seem unstable, most of all where that element is among its competing phases.", "r²SCAN can give a metal moments that are too large, or that the real one lacks, and can choose the wrong order."], "structure": {"cell": {"a": 2.931, "b": 20.336, "c": 2.904}, "sites": [["Fe", "2a", 0, 0, 0], ["Fe", "4i", 0, 0.3828, 0], ["Fe", "4j", 0, 0.1964, 0.5], ["B", "4i", 0, 0.275, 0], ["B", "4j", 0, 0.0898, 0.5], ["B", "4j", 0, 0.4579, 0.5]], "relaxed_in": "r²SCAN", "starting_structure": "a calculated one from the Alexandria database", "slab": {"atoms": 44, "thickness_A": 11.6, "surface_cell": {"a": 2.93, "b": 10.27, "gamma": 81.8}}}, "values": {"mean_surface_energy_J_per_m2": 2.75, "work_function_eV": [4.43, 4.89], "mean_tensile_surface_stress_averaged_over_directions_N_per_m": 1.4, "outer_atoms_move_out_from_slab_middle_A": [{"Fe": {"least": -0.24, "greatest": -0.05}, "B": 0.01}, {"Fe": -0.11, "B": {"least": -0.03, "greatest": 0.17}}], "moment_within_spheres_of_topmost_atoms_μB": [{"Fe": {"least": 1.57, "greatest": 2.55}}, {"Fe": 2.49}], "their_moment_within_spheres_in_the_crystal_μB": [{"Fe": 1.88}, {"Fe": 1.81}]}, "ground_state": {"method": "r²SCAN", "program": "dft", "energy_above_hull_meV_per_atom": 54, "magnetic_order": "ferromagnetic"}, "notes_on_the_results": {"notes": ["Another cut of this face gives 2.52 J/m²."]}, "run_times": {"this_property": ["The learned potential PET-OMat, first guess at the structure, which DFT may not use (11 atoms): 16 s on 4 vCPUs (AMD EPYC).", "The learned potential PET-OMat, screening and relaxations of candidate slabs, 4 runs: from 49 s (at most 157 atoms, 1 face) to 3.2 min (at most 96 atoms, 14 faces) on 16 vCPUs, summing to 6.2 min.", "r²SCAN relaxation in a fixed cell (66 atoms, 36 k-points, spin-polarised, cell with vacuum, 6 steps): 3.0 min on 16 vCPUs (Intel Xeon).", "r²SCAN single point (66 atoms, 84 k-points, spin-polarised, cell with vacuum): 8 s on one H100 GPU.", "r²SCAN single point (11 atoms, 2,772 k-points, spin-polarised): 58 s on 16 vCPUs (AMD EPYC).", "r²SCAN relaxation in a fixed cell, 4 runs (spin-polarised, cell with vacuum): from 84 s (44 atoms, 91 k-points, 7 steps) to 5.1 min (88 atoms, 28 k-points, 6 steps) on 16 vCPUs (AMD EPYC), summing to 9.7 min.", "r²SCAN single point, 8 runs (spin-polarised): from 35 s (11 atoms, 2,622 k-points) to 4.8 min (88 atoms, 60 k-points, cell with vacuum) on 16 vCPUs (AMD EPYC), summing to 14 min.", "Together these used 9.0 vCPU-hours and 8 s of an H100.", "These runs were for 5 cuts of its faces together."]}}